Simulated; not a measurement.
{"formula": "Ti3MoAs4", "space_group": "P-3m1", "property": "Bader charges", "method": {"name": "r²SCAN, with Bader's analysis of the density", "program": "our DFT code", "known_error": "In our tests on over 100 crystals, our DFT code's and VASP's mean charges of an element differed by 0.01 e in the median, and by about 0.3 e at most, in perchlorates, where our DFT code's match a calculation with all the electrons."}, "notes": ["Sites are numbered by element in the order of the structure's list, and are given only where an element's atoms differ by 0.05 e or more.", "A Bader charge is not an oxidation state: in a salt it's usually smaller, and in an alloy it also counts how the atoms share the space.", "Our own script averages the atoms' charges, and gives any maximum of the density on a bond between two like atoms of a non-metal or metalloid to those atoms.", "Electrons between the atoms, as in an electride, count as an atom's unless the density has a maximum there."], "caution": "The crystal's structure or ground state is in some doubt; see the notes after the results.", "values": {"mean_charges_e": {"Ti": 1.43, "Mo": 0.83, "As": -1.28}, "charges_of_unlike_sites_e": {"As1": -1.44, "As2": -1.12}, "mean_basin_volumes_Å3": {"Ti": 10.3, "Mo": 15.4, "As": 22.9}}, "structure": {"cell": {"a": 3.562, "c": 12.57}, "sites": [["Ti", "1a", 0, 0, 0], ["Ti", "2c", 0, 0, 0.2473], ["Mo", "1b", 0, 0, 0.5], ["As", "2d", "1/3", "2/3", 0.1237], ["As", "2d", "1/3", "2/3", 0.6262]], "relaxed_in": "r²SCAN", "starting_structure": "a calculated one from the Materials Project"}, "ground_state": {"method": "r²SCAN", "program": "our DFT code", "energy_above_hull_meV_per_atom": 67, "magnetic_order": "antiferromagnetic"}, "notes_on_the_results": {"notes": ["The remaining notes are on the crystal's structure and ground state.", "Only some starts reach its moments, and DFT often gives such a metal moments that the real one lacks, so this one's may not be real."]}, "run_times": {"this_property": ["Our DFT code, r²SCAN single point with Bader charges (16 atoms, 392 k-points, spin-polarised): 3.1 min on 16 vCPUs (AMD EPYC)."]}}